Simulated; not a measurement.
{"formula": "Gd6NpO12", "space_group": "R-3", "property": "band gap", "method": {"name": "HSE06, without phonons or spin–orbit coupling", "program": "dft", "known_error": "We have no test on such magnets, and in our tests on four magnetic dioxides of actinides HSE06 missed the measured gap by 0.3 eV on average."}, "notes": ["The least direct gap is taken within one spin.", "HSE06's band edges were sought on its k-mesh, at points where the ground state's bands lie at or near their edges, and where its own levels pointed to a narrower gap. So a place that symmetry doesn't fix is usually taken from those bands, and is only rough.", "Spin–orbit coupling, which is left out, splits a partly filled f shell, and may change this gap markedly.", "Coordinates of k are in the reciprocal axes of the conventional cell.", "The remaining notes are on the crystal's structure and ground state.", "A partly filled 5f shell has several states in r²SCAN, and a calculation can end in one that is up to 0.1 eV per atom above the lowest, with another gap and another ranking of the magnetic orders.", "The ground state's moments on neptunium are the spins alone, without the orbital moments that spin–orbit coupling brings. The real moments on neptunium, and their order, may be quite different, or they may vanish.", "r²SCAN puts the filled 5f levels of neptunium too high and the empty ones too low, so the real gap may be much wider than r²SCAN's, as it was by 1.5 to 2 eV in our tests of three dioxides.", "r²SCAN can choose the wrong magnetic order, or give one to a crystal that really has none."], "caution": "The crystal's structure or ground state is in some doubt; see the notes after the results.", "values": {"band_gap_eV": 3.71, "gap_type": "indirect, but nearly direct", "valence_top_at": "near k = (0, 0.5, 0.14)", "conduction_bottom_at": "zone-boundary point k = (0.5, 0, 0.5)", "least_direct_gap_eV": 3.73, "least_direct_gap_at": "near k = (0, 0.5, 0.14)", "band_gap_with_spin_orbit_eV": null}, "structure": {"cell": {"a": 10.044, "c": 9.53}, "sites": [["Gd", "18f", 0.0406, 0.2529, 0.6428], ["Np", "3a", 0, 0, 0], ["O", "18f", 0.0324, 0.2223, 0.3997], ["O", "18f", 0.0388, 0.1936, 0.8887]], "relaxed_in": "r²SCAN", "starting_structure": "a guess, made by putting other elements into another crystal's structure, and relaxing or resizing it with learned potentials"}, "ground_state": {"method": "r²SCAN", "program": "dft", "energy_above_hull_meV_per_atom": 0, "band_gap_eV": 2.23, "band_gap_with_spin_orbit_eV": 1.87, "magnetic_order": "ferrimagnetic", "kind_of_order_is_decided_in_this_method": false}, "notes_on_the_results": {"notes": ["Both edges belong to the majority spin.", "HSE06 with spin–orbit coupling isn't set up here for magnets. The change that the coupling makes in r²SCAN would leave a gap of 3.36 eV, but what it does to this partly filled shell there needn't hold in HSE06.", "The remaining notes are on the crystal's structure and ground state.", "The magnetic order is undecided, since the lowest states are too close to rank with confidence."]}, "run_times": {"this_property": ["HSE06 single point with band energies, 3 runs (19 atoms, 28 k-points, spin-polarised): from 2.2 min to 6.0 min (both of those: bands at 2 k-points) on 16 vCPUs, summing to 13 min.", "PBEsol+U single point, 2 runs (19 atoms, 3×3×3 k-mesh, spin-polarised): 51 to 66 s each on 4 vCPUs (Intel Xeon).", "PBEsol+U search for the lowest filling of the orbitals (19 atoms, 3×3×3 k-mesh, spin-polarised, light settings): 2.6 min on 4 vCPUs (Intel Xeon).", "Together these used 3.8 vCPU-hours."]}}